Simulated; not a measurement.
{"formula": "K3MoN3", "space_group": "Cmcm", "property": "band gap under pressure", "method": {"name": "r²SCAN, from cells of slightly less and more volume with the shape and atoms relaxed, at 0 K", "program": "dft", "known_error": "In our tests of r²SCAN on nine mostly stiff crystals without moments, the gap's dE/d ln V was on average 1.0 eV from the measured one and its dE/dP 7 meV per GPa, though a soft crystal's error per GPa can be many times that."}, "notes": ["The remaining notes are on the crystal's structure and ground state.", "The gap in r²SCAN is typically 20 to 30% too narrow, by our tests."], "structure": {"cell": {"a": 12.079, "b": 7.074, "c": 6.46}, "sites": [["K", "4c", 0, 0.3587, 0.25], ["K", "8e", 0.2346, 0, 0], ["Mo", "4c", 0, 0.8473, 0.25], ["N", "4a", 0, 0, 0], ["N", "8g", 0.1228, 0.7014, 0.25]], "relaxed_in": "r²SCAN", "starting_structure": "a guess, made by putting other elements into another crystal's structure, and relaxing or resizing it with learned potentials"}, "values": {"gap_slope_with_pressure_meV_per_GPa": 20.0, "gap_slope_with_log_volume_eV": -1.05, "least_direct_gap_slope_with_log_volume_eV": -1.16, "hydrostatic_bulk_modulus_GPa": 52.5}, "ground_state": {"method": "r²SCAN", "program": "dft", "energy_above_hull_meV_per_atom": 0, "band_gap_eV": 1.6, "magnetic_order": "none"}, "notes_on_the_results": {"notes": ["With 2% less and more volume (steps of 0.02 in ln V), and the shape and atoms relaxed, the pressure changes by +1.11 and −1.00 GPa, which is a bulk modulus of 52.5 GPa. Each 1% of volume changes a by 0.39%, b by 0.36% and c by 0.26%.", "The r²SCAN gap changes by +20 meV when squeezed and by −22 meV when stretched, so dE/d ln V is −1.05 eV and dE/dP is 20.0 meV per GPa.", "The least direct gap changes by +22 meV when squeezed and by −24 meV when stretched, so its dE/d ln V is −1.16 eV and its dE/dP is 22.1 meV per GPa."]}, "run_times": {"this_property": ["r²SCAN relaxation in a fixed cell, 6 runs (14 atoms, 126 k-points): from 11 s (2 steps) to 21 s (5 steps) on 16 vCPUs (Intel Xeon), summing to 94 s.", "r²SCAN single point with band energies, 3 runs (14 atoms, 36 k-points, bands at 41 k-points): 12 to 20 s each on 4 vCPUs (Intel Xeon), summing to 52 s.", "Together these used 29 vCPU-minutes."]}}